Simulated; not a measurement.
{"formula": "NaPuWMoO8", "space_group": "I-4", "property": "magnetic ground state among collinear orders", "method": {"name": "r²SCAN", "program": "dft", "known_error": "On compounds of Ce, Yb and the actinides in our tests, it told rightly whether a magnet has a net moment or is an antiferromagnet in 29 of 41, and gave moments to 30 of 43 that have no magnetic order."}, "notes": ["The moments are spins alone, and a site's is that within a sphere whose radius is about 0.4 of its atom's shortest bond.", "A partly filled 5f shell has several states in r²SCAN, and a calculation can end in one that is up to 0.1 eV per atom above the lowest, with another gap and another ranking of the magnetic orders.", "The moments on plutonium are the spins alone, without the orbital moment, which opposes the spin and is usually as large or larger. The real moments on plutonium, and their order, may be quite different, or they may vanish. With five 5f electrons plutonium's real moment is about 1 μB at most, and with six it is zero, so a larger spin here doesn't mean a larger real moment.", "r²SCAN puts the filled 5f levels of plutonium too high and the empty ones too low, so the real gap may be much wider than r²SCAN's, as it was by 1.5 to 2 eV in our tests of three dioxides."], "caution": "Some of these results are doubtful; see the notes after them.", "structure": {"cell": {"a": 5.285, "c": 11.374}, "sites": [["Na", "2a", 0, 0, 0], ["Pu", "2c", 0, 0.5, 0.25], ["W", "2d", 0, 0.5, 0.75], ["Mo", "2b", 0, 0, 0.5], ["O", "8g", 0.1467, 0.236, 0.4116], ["O", "8g", 0.1557, 0.7406, 0.8339]], "relaxed_in": "r²SCAN", "starting_structure": "a calculated one from the Open Quantum Materials Database"}, "values": {"magnetic_order": "ferromagnetic", "kind_of_order_is_decided_in_this_method": false, "net_moment_μB_per_formula_unit": 5.0, "magnetisation_T": 0.37, "site_moments_μB": {"Pu": 4.43, "Mo": 0.03}, "list_of_orders": [{"order": "parallel spins", "energy_meV_per_magnetic_atom": 0}, {"order": "spins opposed in none of the Pu–Pu pairs at 5.28 Å, all at 5.30 Å and half at 6.81 Å", "energy_meV_per_magnetic_atom": 0.2}, {"order": "spins opposed in none of the Pu–Pu pairs at 5.28 Å, none at 5.30 Å and all at 6.81 Å", "energy_meV_per_magnetic_atom": 0.4}, {"order": "spins opposed in all of the Pu–Pu pairs at 5.28 Å, none at 5.30 Å and half at 6.81 Å", "energy_meV_per_magnetic_atom": 0.9}]}, "ground_state": {"method": "r²SCAN", "program": "dft", "energy_above_hull_meV_per_atom": null}, "notes_on_the_results": {"notes": ["By their coarse meshes of k-points, the list's energies can be several meV off.", "The magnetic order is undecided, since the lowest states are too close to rank with confidence. One of them has opposed spins and no net moment, and the values are for another.", "This is the lowest state found from six collinear starts. The list's distances and energies, per Pu, are from rougher runs with fewer k-points, on the structure relaxed from parallel spins. With the full k-points, and relaxed only where that promised a gain, the best other state lies 0.2 meV per Pu higher. The gap depends on the order: in r²SCAN and on the same k-points, another state, with opposed spins and no net moment, has a gap that is 0.08 eV wider. The list leaves out further states, from +1.0 up.", "An order of the f orbitals strains the crystal by up to 0.3% and shifts atoms by up to 0.03 Å, which is averaged out in the structure that is given. Before that averaging, Pu has 8 O (2 at 2.41, 4 at 2.46 and 2 at 2.48 Å).", "The f electrons can settle in several states here, and a plain start needn't reach the lowest. So after a first relaxation and search of the magnetic orders, the DFT code searched for it, on coarse settings and with no symmetry imposed. The r²SCAN structure and order were then found again, starting from that search's orbitals, which may have less symmetry than the structure that is given. A lower state may still exist, as in a larger cell. The starts and orders that this record tells of are the second search's. Each search of the orbitals was also tried with a negligible U, of 10⁻⁶ eV, which can change where it ends. The crystal isn't compared with competing phases, since their orbitals weren't searched in that way. The ground state wasn't run with spin–orbit coupling, since such a run can't be started from chosen orbitals here."]}}